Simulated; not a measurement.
{"formula": "HgZnS2", "space_group": "Pmn2_1", "property": "point defect", "of": {"defect": "Tm on Hg's site"}, "method": {"name": "r²SCAN supercell at one k-point, searched from several starting structures in PBEsol, corrected for its size, and set against HSE06's band edges, with the 4f electrons of Tm held in the core, as many as Tm³⁺ has", "program": "VASP 6.6.1, with our DFT code for the band edges and the permittivity, and pydefect 0.10.1 for the correction", "known_error": "This sort of defect wasn't checked systematically, but donors' levels deeper than 0.1 eV were 0.4 eV from measured ones on average, and anion vacancies' 0.6 eV; any level at which the 4f shell of Tm gains or loses an electron is missing, and so is any charge that needs one; formation energies were 0.5 eV off for Schottky and Frenkel pairs, nearly all in halides, and a like calculation of neutral oxygen vacancies was 0.8 eV off."}, "notes": ["Charges from +1 to −1 were calculated, in a supercell of 48 atoms whose images lie 9.6 Å apart. There, at one mean-value k-point, away from Γ, VASP relaxed eleven defect structures with PBEsol, and then, with r²SCAN, the best at each charge that the defect held. A relaxation stops, often at its first step in the second functional, once it is predicted to gain under 4 meV more in the first or 8 meV in the second, and that gain is counted. One that runs out of steps may have up to 50 meV left. The size correction (after Kumagai and Oba) uses a static permittivity of 12.1 to 14.9 by axis.", "Only the nearest neighbours are listed, so longer bonds may be left out."], "caution": "Some of these results are doubtful; see the notes after them.", "values": {"host_band_gap_eV": 1.49, "stable_charges": [1, 0], "transition_levels": [{"charges": "+1/0", "above_valence_band_eV": 1.48, "below_conduction_band_eV": 0.01, "kind": "shallow donor"}], "formation_energy_with_fermi_level_at_valence_band_top_eV": {"+1": -0.13, "0": 1.35, "-1": 3.6}, "formation_energy_with_fermi_level_in_mid_gap_eV": 0.62, "growth_for_these_energies": {"favours_the_defect": "most", "chemical_potentials_from_elements_at_0_K_eV": {"Tm": -5.3, "Hg": 0.0}, "in_equilibrium_with": ["the phases into which the crystal would decompose, in its place", "elemental Hg", "solid HgS from the Materials Project", "solid Tm₂S₃ from the Materials Project"]}}, "structure": {"cell": {"a": 3.957, "b": 7.012, "c": 6.495}, "sites": [["Hg", "2a", 0, 0.1002, 0], ["Zn", "2a", 0, 0.4212, 0.4962], ["S", "2a", 0, 0.1066, 0.6062], ["S", "2a", 0, 0.4409, 0.1331]], "relaxed_in": "r²SCAN", "starting_structure": "a calculated one from the Alexandria database"}, "ground_state": {"method": "r²SCAN", "program": "our DFT code", "energy_above_hull_meV_per_atom": 39, "magnetic_order": "none"}, "notes_on_the_results": {"notes": ["Aligned by the mean electrostatic potential, HSE06's valence-band top lies 0.37 eV below r²SCAN's, and its conduction-band bottom 0.24 eV above r²SCAN's, whose gap is 0.89 eV with the supercell's settings. These values leave out spin–orbit coupling, which hardly changes the ground state's gap. Unless it is said below, a deep level stays put while those edges move, so its depth changes by that edge's shift.", "The level (+1/0) is shallow: no deeper state of its electron was found by a search that began in PBEsol, and a hydrogen-like model with a calculated band mass of 0.14 free-electron masses binds it by roughly 0.01 eV. No negative state was found to be stable in the gap (though the crossing (+1/−1) lies only 0.37 eV inside the conduction band).", "At a charge of +1, it has 4 S at 2.52 to 2.60 Å, where Hg had 4 S at 2.55 Å.", "At a charge of −1 it or the atoms near it can rearrange, but the best such structure that was found misses being stable by 0.75 eV where it comes nearest: it has 4 S at 2.59 to 2.64 Å and 1 Hg at 2.91 Å, where Hg had 4 S at 2.55 Å, and one S atom has moved 1.3 Å off its site.", "These energies put the crystal 39 meV per atom above its competing phases of other formulas, so it is taken as level with them, which narrows the chemical potentials' range or fixes them.", "The 4f electrons of Tm are held in the core, so any band edge, level or trapping that they would bring is left out. At a charge of −1 the extra electrons spread widely from each of the search's usual starting structures that settled in PBEsol, whose conduction band lies too low. So four distorted starting structures were relaxed again at a k-point where that band lies 0.77 eV higher. The lowest structure that kept those electrons localised was relaxed in r²SCAN at the usual k-point, and kept them there too.", "With the Fermi level less than 0.13 eV above the valence-band top its energy is below zero, so it would form until it had pushed the Fermi level back.", "The remaining notes are on the crystal's structure and ground state.", "Another structure of this formula, one built by analogy in space group P-4m2, lies 5 meV per atom below the crystal.", "Without spin–orbit coupling, a narrow gap in r²SCAN of a compound of Sb, Te, Hg or Tl can be too wide as well as too narrow."]}, "run_times": {"this_property": ["Our DFT code, r²SCAN single point (8 atoms, 54 k-points): 9 s on 4 vCPUs (Intel Xeon).", "Our DFT code, HSE06 single point (8 atoms, 108 k-points): 96 s on 16 vCPUs (Intel Xeon).", "Our DFT code, r²SCAN single point with band energies (8 atoms, 108 k-points, bands at 4 k-points): 12 s on 4 vCPUs (Intel Xeon).", "Our DFT code, r²SCAN DFPT Γ-point phonons, permittivity and Born charges with their ground state (8 atoms, 128 k-points, further k-points of its own for the field's response): 47 s on 16 vCPUs (Intel Xeon).", "pydefect, finite-size charge corrections, 11 runs: 2 s each on 4 vCPUs (Intel Xeon), summing to 22 s.", "Its runs, timed or not, include those on the perfect crystal, and any on an element, but not those behind its hull of competing phases."]}}